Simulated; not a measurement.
{"formula": "SiC", "space_group": "F-43m", "property": "a dopant's or impurity's charge states, levels and formation energy", "of": {"defect": "Zr on Si's site"}, "series": ["Guests on Si's site in SiC (F-43m)", "Zr on Si's site in different crystals"], "results": {"r²SCAN": {"method": {"name": "r²SCAN supercell at one k-point, searched from several starting structures in PBEsol, corrected for its size, and set against HSE06's band edges, with the energies of the states that are stable or nearly so from a larger supercell of 144 atoms", "program": "VASP 6.6.1 for the supercells and the alignment of the band edges, and our DFT code for the host's permittivities, gap in HSE06 and competing phases, with our own scripts for the search, the relaxations and the size correction", "known_error": "As it's run here, against 33 measured levels of 4d and 5d metals on a site (21 in Si or Ge), this method was 0.18 eV off on average, or 14% of the gap (35% at worst), and mostly too high, where guessing mid-gap is 26% off. Any that it didn't find in the gap (5) count as at its edge. That passed our mark. The tests of the method as it's run here weren't blind: the calculation, and our rules for which values count, were refined after results on those cases had been seen, though nothing was fitted to them. Formation energies were checked only for 8 interstitial 3d metals in Si, and were 0.43 eV (16%) from measured ones on average, and mostly too low.", "formation_energies": "They are VASP's, all shifted by under 0.01 eV, which is our DFT code's difference from it on single points at a charge of 0, each with its own elements. That is because VASP's PAW files here are lighter."}, "values": {"host_band_gap_in_HSE06_eV": 2.23, "stable_charges": [0], "transition_levels": [], "formation_energy_with_fermi_level_at_valence_band_top_eV": {"0": 3.52}, "formation_energy_with_fermi_level_in_mid_gap_eV": 3.52, "growth_for_these_energies": {"favours_the_defect": "most", "chemical_potentials_from_elements_at_0_K_eV": {"Zr": -2.01, "Si": -0.59}, "in_equilibrium_with": ["solid ZrC from the Materials Project"]}}, "bader_charges": {"method": "Bader's partition of r²SCAN's density in our DFT code, on VASP's structures and spins, in units of e. They are usually much smaller than formal charges.", "by_the_cell's_charge": {"0": {"guest": 2.02, "atom_that_it_replaces": 2.89, "nearest_neighbours": [{"element": "C", "count": 4, "mean_charge": -2.69, "in_the_perfect_crystal": -2.89}]}}}, "second_code": {"method": "Our DFT code repeated the stable states in r²SCAN as single points on VASP's structures and spins, with its own PAW files and its own energies of the elements. It then searched each for a lower electronic state, with the spin free and the atoms held. The structures, the band edges, any change in a larger supercell and any hydrogen-like estimate are taken from the first calculation, so those aren't checked.", "formation_energy_from_the_elements_in_mid_gap": {"VASP_eV": 2.1, "dft_eV": 2.1, "difference_as_percent": 0.0}, "search_by_charge": {"0": "It found no state more than 0.05 eV lower."}}}, "HSE06": {"method": {"name": "HSE06 supercell at one k-point, with the atoms relaxed from where r²SCAN left them after a search in PBEsol, and corrected for its size, with r²SCAN's changes of energy in a larger supercell of 144 atoms", "program": "Our DFT code, after the semilocal runs in VASP 6.6.1, with our own scripts for the search, the relaxations and the size correction", "known_error": "As it's run here, against 33 measured levels of 4d and 5d metals on a site (21 in Si or Ge), this method was 0.12 eV off on average, or 10% of the gap (32% at worst), and mostly too high, where guessing mid-gap is 26% off. Any that it didn't find in the gap (6) count as at its edge. That passed our mark. The tests of the method as it's run here weren't blind: the calculation, and our rules for which values count, were refined after results on those cases had been seen, though nothing was fitted to them."}, "values": {"host_band_gap_eV": 2.23, "stable_charges": [0], "transition_levels": []}}, "DD-RSH-CAM": {"method": {"name": "DD-RSH-CAM supercell at one k-point, with the atoms relaxed from where r²SCAN left them after a search in PBEsol, and corrected for its size, with r²SCAN's changes of energy in a larger supercell of 144 atoms", "program": "Our DFT code, after the semilocal runs in VASP 6.6.1, with our own scripts for the search, the relaxations and the size correction", "known_error": "As it's run here, against 31 measured levels of 4d and 5d metals on a site (21 in Si or Ge), this method was 0.17 eV off on average, or 13% of the gap (32% at worst), and mostly too high, where guessing mid-gap is 25% off. Any that it didn't find in the gap (6) count as at its edge. That passed our mark. It gave no value for 2 more. The tests of the method as it's run here weren't blind: the calculation, and our rules for which values count, were refined after results on those cases had been seen, though nothing was fitted to them."}, "values": {"host_band_gap_eV": 2.44, "stable_charges": [0], "transition_levels": []}}}, "agreement": "The functionals r²SCAN, HSE06 and DD-RSH-CAM agree that this defect stays neutral, with no donor or acceptor level. These results aren't independent: the hybrids start from r²SCAN's structures and spins, or from each other's, and try no other charge, and r²SCAN takes HSE06's band edges.", "formation_energy_from_the_elements_in_mid_gap": {"about": "The guest comes from its element at 0 K, and any atom that it replaces returns to its own, so no compound limits their chemical potentials. The Fermi level is in the middle of HSE06's gap, and each method has its own lowest charge there. The elements have r²SCAN's structures and magnetic orders in each method, but for weak moments and moves worth under 0.05 eV, and any change that r²SCAN found in a larger supercell is added in each. Unless it's noted otherwise, the r²SCAN and rev-vdW-DF2 values are VASP's, shifted by our DFT code's difference from it on single points in r²SCAN. The HSE06 value comes from the same code and supercells as its levels, with no dispersion forces. The rev-vdW-DF2 value comes from single points in VASP on r²SCAN's structures and spins, at each charge within 0.5 eV of the lowest in r²SCAN. HSE06's and rev-vdW-DF2's formation energies haven't been checked against measurements. HSE06's value rests on elemental Zr, and a hybrid is poorly suited to a metal with partly filled d bands.", "r²SCAN": {"program": "VASP, shifted towards our DFT code", "charge": 0, "energy_eV": 2.1}, "HSE06": {"program": "our DFT code", "charge": 0, "energy_eV": 2.19, "by_charge_with_fermi_level_at_valence_band_top_eV": {"0": 2.19}}, "rev-vdW-DF2": {"program": "VASP, shifted towards our DFT code", "charge": 0, "energy_eV": 2.29}, "agreement": {"on_the_sign": "they agree", "spread_eV": 0.19, "spread_as_percent_of_the_mean_size": 9}}, "explaining_quantities": {"about": "These are for the first supercell, and the charges that came out stable, except those whose energy is only an estimate. Each functional relaxes from the last one's structure, and stops once it's predicted to gain under 8 meV more (16 in r²SCAN, after its first step), so distances may be a few hundredths of an Å off its own minimum, or still the last one's. One k-point can split bonds that should be equal, by as much as 6% for a soft centre in a narrow gap, and so a splitting of that size doesn't show a real distortion. A guest's move off its site may be false too. Orbitals are Kohn–Sham ones at the supercell's one k-point, which misses the band edges, and count from that functional's own valence-band top with no correction for the cell's charge, so they aren't transition levels. The nearest atoms needn't all be bonded.", "host_band_edges_on_r²SCAN's_structure_with_the_mean_potentials_aligned": {"r²SCAN": {"valence_band_top_eV": 0.0, "conduction_band_bottom_eV": 1.72}, "HSE06": {"valence_band_top_eV": -0.49, "conduction_band_bottom_eV": 1.74}}, "host_static_permittivity_in_r²SCAN_principal_values": [9.9, 9.9, 9.9], "r²SCAN": {"moments_and_shares": "within VASP's atomic spheres", "nearest_atoms_of_the_replaced_atom_Å": {"C": [1.89, 1.89, 1.89, 1.89]}, "by_charge": {"0": {"no_atom_moved_in_this_functional": true, "nearest_atoms_Å": {"C": [2.1, 2.1, 2.11, 2.11]}, "guest_off_its_site_Å": 0.01, "largest_move_of_a_host_atom_Å": 0.23, "the_cell's_moment_μB": 0, "highest_filled_orbital": {"eV": -0.16, "percent_on_the_guest": 4}, "lowest_empty_orbital": {"eV": 2.39, "percent_on_the_guest": 10}}}}, "HSE06": {"moments_and_shares": "Hirshfeld's and Voronoi's, in our DFT code", "nearest_atoms_of_the_replaced_atom_Å": {"C": [1.89, 1.89, 1.89, 1.89]}, "by_charge": {"0": {"nearest_atoms_Å": {"C": [2.1, 2.1, 2.1, 2.1]}, "guest_off_its_site_Å": 0.01, "largest_move_of_a_host_atom_Å": 0.22, "the_cell's_moment_μB": 0, "highest_filled_orbital": {"eV": -0.18, "percent_on_the_guest": 2}, "lowest_empty_orbital": {"eV": 2.92, "percent_on_the_guest": 4}}}}, "DD-RSH-CAM": {"moments_and_shares": "Hirshfeld's and Voronoi's, in our DFT code", "nearest_atoms_of_the_replaced_atom_Å": {"C": [1.89, 1.89, 1.89, 1.89]}, "by_charge": {"0": {"nearest_atoms_Å": {"C": [2.1, 2.1, 2.1, 2.1]}, "guest_off_its_site_Å": 0.01, "largest_move_of_a_host_atom_Å": 0.22, "the_cell's_moment_μB": 0, "highest_filled_orbital": {"eV": -0.19, "percent_on_the_guest": 2}, "lowest_empty_orbital": {"eV": 3.16, "percent_on_the_guest": 4}}}}}, "structure": {"host": {"relaxed_in": "r²SCAN", "relaxed_by": "our DFT code", "cell": {"a": 4.357}, "sites": [["Si", "4a", 0, 0, 0], ["C", "4c", 0.25, 0.25, 0.25]], "starting_structure": "a measured one from the Crystallography Open Database"}, "defect_in_r²SCAN": {"supercell_vectors_Å": [[0.0, -4.357, 8.713], [8.713, 0.0, 4.357], [-4.357, 8.713, 0.0]], "the_16_nearest_atoms_from_the_guest_by_charge_Å": {"0": [["C", 1.21, -1.22, -1.2], ["C", -1.2, -1.22, 1.22], ["C", -1.22, 1.21, -1.22], ["C", 1.22, 1.2, 1.22], ["Si", -2.2, -0.02, 2.21], ["Si", 0.02, 2.2, 2.21], ["Si", 2.2, -0.02, -2.21], ["Si", 2.22, 2.2, 0.01], ["Si", -2.21, 2.21, -0.01], ["Si", 0.0, 2.2, -2.22], ["Si", 0.01, -2.22, -2.2], ["Si", -2.21, 0.0, -2.21], ["Si", -2.21, -2.22, 0.02], ["Si", 2.22, 0.0, 2.21], ["Si", 0.0, -2.22, 2.22], ["Si", 2.21, -2.22, 0.0]]}}}, "notes": {"on all the methods": ["Charges from +2 to −2 were calculated, in a supercell of 72 atoms whose images lie 9.7 Å apart. There, at one mean-value k-point, away from Γ, VASP relaxed 18 defect structures with PBEsol, and then, with r²SCAN, the best at each charge that the defect held. A relaxation stops, often at its first step in the second functional, once it is predicted to gain under 4 meV more in the first or 8 meV in the second (16 after its first step), and that gain is counted. One that runs out of steps may have up to 50 meV left. The size correction (after Kumagai and Oba) uses a static permittivity of 9.9. Of the structures in PBEsol, 4 began from random distortions, at a charge of 0. Where PBEsol left other forms near the best there, the lowest few were relaxed in r²SCAN too. That stage found no clearly lower state that is counted.", "At a charge of 0, it has 4 C at 2.10 Å, where Si had 4 C at 1.89 Å.", "An electron that might trap itself beside it wasn't sought.", "Only the nearest neighbours are listed, so longer bonds may be left out.", "Every value leaves out spin–orbit coupling, which in r²SCAN hardly changes the host's gap.", "The host was relaxed with its symmetry kept. On a coarser k-mesh that both codes took, VASP's gap with the supercell's PAW files differs from our DFT code's in HSE06 by +0.004 eV (+0.2%), and in DD-RSH-CAM by +0.025 eV (+1.0%).", "DD-RSH-CAM's share of exact exchange comes from the electronic permittivity in r²SCAN, and wasn't made self-consistent. Fitted to the screening in the random-phase approximation on r²SCAN's bands, its inverse range is 1.45 Å⁻¹.", "The search can still miss a lower structure. In 91 settled defects of a random sample, twelve further random starting structures at each charge that they held lowered the least energy at some Fermi level by over 0.1 eV in 11, in r²SCAN's first supercell. The median of those falls was 0.4 eV (17% of the gap), and the largest 1.9 eV. Counting unstable charges too, 27 of 424 states fell by over 0.1 eV. This record's values include no such further random structures.", "To scale any error here, 0.1 eV is 4.5% of this crystal's gap in HSE06. The tests and other runs of ours that the methods' notes cite mostly used earlier builds of the programs."], "on r²SCAN": ["Aligned by the mean electrostatic potential, HSE06's valence-band top lies 0.49 eV below r²SCAN's, and its conduction-band bottom 0.01 eV above r²SCAN's, whose gap is 1.72 eV with the supercell's settings. Unless it is said below, a deep level stays put while those edges move, so its depth changes by that edge's shift.", "With r²SCAN, VASP also relaxed the states that are stable or nearly so in a larger supercell, of 144 atoms whose images lie 12.7 Å apart, and corrected them likewise. That changed their energies by +0.03 eV at 0. The results include those changes, while the structures are the first cell's. Any other charge takes the change of the nearest one that was repeated. Counting from the valence-band top, the first cell alone gave no level in the gap.", "The defect is neutral at every Fermi level, with no level in the gap.", "Where Zr has a partly filled d or f shell, its levels are less sure, since r²SCAN misplaces such a shell.", "The chemical potentials rest on energies at 0 K in r²SCAN, by our DFT code, of the elements, the host and any competing phases, each relaxed within its symmetry and searched for lower magnetic states in small cells. Those phases were picked from lists of known and predicted crystals by earlier calculations and learned potentials' estimates, so one may have been missed. Unmeasured cells that seem to be only the host with a little of the guest weren't counted.", "The formation energy depends only on the difference between the two chemical potentials, and other pairs may give the same."], "on HSE06": ["Our DFT code then relaxed the perfect cell and one of the defect's structures in HSE06, on the same lattice. The perfect cell's atoms hardly moved. The valence-band top is the perfect cell's highest level, moved by HSE06's step from its k-point to the true top, and the gap of 2.2 eV is HSE06's by our DFT code.", "At each structure's end our DFT code searched for a lower electronic state, with the net spin free. The atoms were held in that search, so it can miss a state that is lower only once they have moved. For the states that count it found none more than 0.03 eV lower.", "With r²SCAN, VASP also relaxed the states that are stable or nearly so in a larger supercell, of 144 atoms whose images lie 12.7 Å apart, and corrected them likewise. That changed their energies by +0.03 eV at 0. HSE06 wasn't run in that cell, and its energies at those charges are given the same changes. Any other charge takes the change of the nearest one that was repeated.", "The defect is neutral at every Fermi level, with no level found in the gap. No positive state was found to be stable in the gap. No negative state was found to be stable in the gap.", "Counting from the valence-band top, the study from r²SCAN's energies, in the same gap, has no level in the gap.", "The defect's own relaxation in HSE06 gained 0.00 eV at 0.", "Where Zr has a partly filled d or f shell, its levels are less sure, since its starting structures and spins come from semilocal functionals, and a hybrid too can misplace such a shell."], "on DD-RSH-CAM": ["Our DFT code then relaxed the perfect cell and one of the defect's structures in DD-RSH-CAM, on the same lattice. The perfect cell's atoms hardly moved. The valence-band top is the perfect cell's highest level, moved by DD-RSH-CAM's step from its k-point to the true top, and the gap of 2.4 eV is DD-RSH-CAM's by our DFT code. DD-RSH-CAM's share of exact exchange falls from 100% at short range to 15% at long range, which is the inverse of the crystal's electronic permittivity, and is half way between at 0.3 Å.", "At each structure's end our DFT code searched for a lower electronic state, with the net spin free. The atoms were held in that search, so it can miss a state that is lower only once they have moved. For the states that count it found none more than 0.03 eV lower.", "With r²SCAN, VASP also relaxed the states that are stable or nearly so in a larger supercell, of 144 atoms whose images lie 12.7 Å apart, and corrected them likewise. That changed their energies by +0.03 eV at 0. DD-RSH-CAM wasn't run in that cell, and its energies at those charges are given the same changes. Any other charge takes the change of the nearest one that was repeated.", "The defect is neutral at every Fermi level, with no level found in the gap. No positive state was found to be stable in the gap. No negative state was found to be stable in the gap.", "Counting from the valence-band top, the study from r²SCAN's energies, in HSE06's gap of 2.2 eV, has no level in the gap.", "The defect's own relaxation in DD-RSH-CAM gained 0.00 eV at 0.", "Where Zr has a partly filled d or f shell, its levels are less sure, since its starting structures and spins come from semilocal functionals, and a hybrid too can misplace such a shell."]}, "run_times": ["HSE06 single point, with a search for lower states, in our DFT code (72 atoms): 85 s on 8 vCPUs (AMD EPYC).", "HSE06 relaxation, with a search for lower states, in our DFT code (72 atoms): 34 s on 8 vCPUs (AMD EPYC).", "HSE06 band edges of the host in our DFT code (2 atoms): 5 s on 16 vCPUs (AMD EPYC).", "HSE06 relaxation, with a search for lower states, in our DFT code (72 atoms): 16 s on one H200.", "DD-RSH-CAM single point, with a search for lower states, in our DFT code (72 atoms): 107 s on 8 vCPUs (AMD EPYC).", "DD-RSH-CAM relaxation, with a search for lower states, in our DFT code (72 atoms): 48 s on 8 vCPUs (AMD EPYC).", "DD-RSH-CAM band edges of the host in our DFT code (2 atoms): 7 s on 16 vCPUs (AMD EPYC).", "DD-RSH-CAM relaxation, with a search for lower states, in our DFT code (72 atoms): 20 s on one H200.", "HSE06 single point of a reference in our DFT code, 2 runs (2 atoms): 7 to 31 s each on 8 vCPUs (AMD EPYC).", "r²SCAN single point, with a search for lower states, in our DFT code, 2 runs (72 atoms): 26 to 36 s each on 8 vCPUs (AMD EPYC).", "r²SCAN single point of a reference in our DFT code, 2 runs (2 atoms): 2 to 11 s each on 8 vCPUs (AMD EPYC, Intel Xeon)."]}